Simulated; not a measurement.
{"formula": "GeS2", "space_group": "I-42d", "property": "point defect", "of": {"defect": "interstitial Ge"}, "method": {"name": "DD-RSH-CAM supercell at one k-point, with the atoms held where r²SCAN left them after a search in PBEsol, and corrected for its size", "program": "VASP 6.6.1, with our DFT code for the band gap and the permittivities, and pydefect 0.10.1 for the correction", "known_error": "This sort of defect wasn't checked systematically, but donors' levels deeper than 0.1 eV were 0.4 eV from measured ones on average, and anion vacancies' 0.2 eV."}, "notes": ["Charges from +4 to −2 were calculated, in a supercell of 48 atoms whose images lie 11.4 Å apart. There, at one mean-value k-point, away from Γ, VASP relaxed 30 defect structures with PBEsol, and then, with r²SCAN, the best at each charge that the defect held. A relaxation stops, often at its first step in the second functional, once it is predicted to gain under 4 meV more in the first or 8 meV in the second, and that gain is counted. One that runs out of steps may have up to 50 meV left. The size correction (after Kumagai and Oba) uses a static permittivity of 7.5 to 9.0 by axis.", "Only the nearest neighbours are listed, so longer bonds may be left out.", "The remaining notes are on the crystal's structure and ground state.", "The measured crystal that matches it was made under high pressure, and may be only metastable at normal pressure.", "A real form can lie above another if it is made at high pressure or temperature. DFT can also misrank two forms, as r²SCAN puts rutile above anatase, and hcp Co above bcc.", "The gap in r²SCAN is typically 20 to 30% too narrow, by our tests."], "caution": "Some of these results are doubtful; see the notes after them.", "values": {"host_band_gap_eV": 4.43, "stable_charges": [4, 2, 0, -2], "transition_levels": [{"charges": "+4/+2", "above_valence_band_eV": 0.15, "below_conduction_band_eV": 4.27}, {"charges": "+2/0", "above_valence_band_eV": 2.22, "below_conduction_band_eV": 2.2}, {"charges": "0/-2", "above_valence_band_eV": 3.17, "below_conduction_band_eV": 1.25}]}, "structure": {"cell": {"a": 5.676, "c": 9.018}, "sites": [["Ge", "4a", 0, 0, 0], ["S", "8d", 0.2283, 0.25, 0.125]], "relaxed_in": "r²SCAN", "starting_structure": "a measured one from the Crystallography Open Database"}, "ground_state": {"method": "r²SCAN", "program": "our DFT code", "energy_above_hull_meV_per_atom": 7, "magnetic_order": "none"}, "notes_on_the_results": {"notes": ["VASP then ran DD-RSH-CAM on seven of the defect's structures and on the perfect cell, with the atoms held. Those are the states that were stable in r²SCAN or might become so, and the hybrid hasn't tested any other charge. The valence-band top is the perfect cell's highest level, moved by r²SCAN's step from its k-point to the true top, and the gap of 4.4 eV is DD-RSH-CAM's by our DFT code. DD-RSH-CAM's share of exact exchange falls from 100% at short range to 19% at long range, which is the inverse of the crystal's electronic permittivity, and is half way between at 0.4 Å.", "As the Fermi level rises through the gap, the defect's charge goes from +4 to +2, then 0, then −2. (+4/+2) lies 0.15 eV above the valence-band top and 4.27 eV below the conduction-band bottom. It takes more than one electron at once (negative U), and there the charge +3 lies 0.14 eV higher. (+2/0) lies 2.22 eV above the valence-band top and 2.20 eV below the conduction-band bottom. It takes more than one electron at once (negative U), and there the charge +1 lies 0.76 eV higher. (0/−2) lies 3.17 eV above the valence-band top and 1.25 eV below the conduction-band bottom. It takes more than one electron at once (negative U), and there the charge −1 lies 0.23 eV higher.", "Counting from the valence-band top, the study from r²SCAN's energies, in HSE06's gap of 3.7 eV, has (+2/0) at 1.82 eV; (0/−2) at 2.67 eV. That puts (+2/0) 1.88 eV and (0/−2) 1.03 eV below HSE06's conduction-band bottom.", "At a charge of +2, it has 6 S at 2.59 to 2.93 Å. At a charge of 0, it has 2 S at 2.32 to 2.73 Å and 1 Ge at 2.58 Å, and one S atom has moved 1.2 Å away from it. At a charge of +4, it has 4 S at 2.32 Å. At a charge of −2, it has 2 S at 2.37 Å and 1 Ge at 2.49 Å, and one S atom has moved 1.1 Å off its site.", "At a charge of 0 and −2 at least one starting structure didn't settle, or rearranged the whole cell, and is left out. That near the valence-band top, and at so high a charge, (+4/+2) may not lie in the gap at all, given the error of the correction for the cell's size.", "The remaining notes are on the crystal's structure and ground state.", "Its volume ends 6% larger than in the measured structure from which it began, which is beyond the usual error.", "The crystal lies 7 meV per atom above another structure of this formula, a measured one (COD 2106673) in space group P2_1/c, whose strongest bonds, judged by their lengths, form layers."]}, "run_times": {"this_property": ["Our DFT code, r²SCAN DFPT permittivity and Born charges with their ground state (6 atoms, 75 k-points, further k-points of its own for the field's response): 9 s on 4 vCPUs (AMD EPYC).", "Our DFT code, RPA@r²SCAN dielectric matrix at one q-point with its ground state (6 atoms, 4 k-points, 1,304 empty bands, 150 eV screening cutoff): 12 s on 16 vCPUs (AMD EPYC).", "Our DFT code, DD-RSH-CAM single point (6 atoms, 75 k-points): 20 s on 16 vCPUs (AMD EPYC).", "Our DFT code, DD-RSH-CAM's screened stand-in single point with band energies (6 atoms, 75 k-points, bands at 7 k-points): 49 s on 16 vCPUs (AMD EPYC).", "Our DFT code, r²SCAN single point (6 atoms, 75 k-points): 5 s on 4 vCPUs (AMD EPYC).", "Our DFT code, HSE06 single point with band energies (6 atoms, 75 k-points, bands at 7 k-points): 40 s on 16 vCPUs (AMD EPYC).", "Our DFT code, r²SCAN single point with band energies (6 atoms, 5×5×5 k-mesh, bands at 4 k-points): 6 s on 4 vCPUs (AMD EPYC).", "Our DFT code, r²SCAN DFPT Γ-point phonons, permittivity and Born charges with their ground state (6 atoms, 75 k-points, further k-points of its own for the field's response): 14 s on 16 vCPUs (AMD EPYC).", "pydefect, finite-size charge corrections, 36 runs: 1 to 3 s each on 4 vCPUs (AMD EPYC), summing to 69 s.", "Its runs, timed or not, include those on the perfect crystal, and the semilocal search for the defect's structures."]}}